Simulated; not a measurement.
{"title": "A matched pair for the selective deposition of HfO₂: Hf(NMe₂)₄, with EtOH as the inhibitor, on W(110) and on SiOCH", "precursor": "Hf(NMe₂)₄ [tetrakis(dimethylamido)hafnium]", "inhibitor": "EtOH [ethanol]", "co-reactant": "H₂O [water]", "series": ["Selective deposition: Hf(NMe₂)₄ [tetrakis(dimethylamido)hafnium], after each inhibitor, on two surfaces. The first is bare W(110), and the second is methylated amorphous SiO₂ (a model of SiOCH), with 2.8 Si–CH₃ and 1.4 OH per nm²", "Selective deposition: Hf(NMe₂)₄ [tetrakis(dimethylamido)hafnium], after EtOH [ethanol], on two surfaces. The first is bare W(110), and the second is each member in turn"], "method": "Plane-wave PAW DFT, on periodic slabs. Learned potentials quenched any glass and proposed the poses and paths, and r²SCAN+rVV10 refined the lowest, so it gives the structures, bond lengths and charges. The other functionals' energies are single points on those structures, with hybrids only where the slab has a gap. A lower pose or path may exist, and only a few sorts of first reaction were searched. On a layer those were up to three sorts at what is left of the surface, and one attack on the inhibitor.", "known_errors": "Such calculations failed our test of whether they predict a measured selectivity. A kinetic rule, which we fixed beforehand, turned their energies into a call of growth on one surface, on the other, or with no selectivity. It was right for 22 of 50 published cases (44%), where always saying “no selectivity” is right for 25. Of the 25 selective cases it got 6 and had 3 backwards, and it called 9 of the other 25 selective. Where all the functionals agreed it was right for 19 of 38. On 24 further cases it got 11, as does that same guess. This tests the slabs, the energies and that rule together, and says nothing of any one energy's accuracy. The simpler comparisons of rates that are given here weren't tested themselves, and neither they nor the methods' agreement should be read as a forecast of whether or where a film grows. Each surface is one small, ideal patch, which is taken to stay as it is. A rate is that of the most reactive site that was found, however scarce, so a face with few such sites can seem as reactive as one with many. Steps, grain boundaries, dirt, later reactions, the precursor's decomposition in the gas and the growth of nuclei are left out, so a ratio of first steps' rates isn't a film's selectivity. This method's transition states missed our check against measurements: r²SCAN+rVV10 put 18 of 19, mostly of small molecules on silicon and metals, lower against the gas than experiments do, and was off by 0.38 eV on average (76% of their mean size, or 3.7 decades in a rate at 250 °C), and rev-vdW-DF2 by 0.30 eV (59%). A second check judged r²SCAN+rVV10's mean errors by pass marks that we fixed beforehand. Its measurements are mostly of small molecules, and its desorptions mostly of weakly bound ones, near 200 K. The 55 free-energy barriers to desorption from metals were 22% off, mostly too high, which passes, but is no better than guessing one value for all (rev-vdW-DF2 was 30% off, mostly too low, and misses). Without Au and Ag r²SCAN+rVV10's error is 32%, which would miss. The 31 on bare oxides and graphite were 18% off, which passes (rev-vdW-DF2 was 29% off, and misses). The 20 prefactors of desorption were 1.5 decades off, mostly too high, which only just passes, but is no better than guessing one value for all. The 16 free-energy barriers to a first reaction on metals were 26% off, mostly too low, which misses (rev-vdW-DF2 was 26% off, mostly too low, and misses). The 14 free-energy barriers to a layer's decomposition on metals were 51% off, mostly too high, which misses, and is no better than guessing one value for all (rev-vdW-DF2 was 50% off, and misses). The worst was four times too high, in a perfect layer that left its fragments no free site, and 3 more layers gave no value. The 10 chances that a precursor reacts at a collision were 4.2 decades off, too high in 8, which misses, and is no better than guessing one value for all (rev-vdW-DF2 was 4.0 decades off, too high in 8, and misses). About half of those references are our estimates from the dose that saturates a face, whereas the calculation is for its best site. The 12 chances that H₂ or CH₄ reacts at a collision with a metal were 1.6 decades off, too high in 12, which passes (rev-vdW-DF2 was 1.0 decades off, too high in 10, and passes). The 43 full layers' densities were 27% off, which misses. On metals the outcome was right for 42 of 43 molecules that react on heating, and 18 of 27 that leave whole, which misses. Another 5 of its slowest cases hadn't ended. No rate was checked for a precursor of Mo, Ru or Hf, on a native oxide, or for any precursor on a layer. The SiOCH slab may not be in its lowest form. ", "definitions": "Energies are electronic ones, in eV, with no zero-point term. A binding energy, a top and a reaction energy count from the surface and the molecule apart, and are negative where they lie lower. A reaction's top is its highest saddle, or what stands in for one, and its products may lie higher still. Its barrier is that top above the whole molecule's bound state, as it's given. No barrier was searched between that state and the gas or a path's start, so the desorption barrier is taken as the binding's size. A reaction's values are those of the site where its path was followed, and its product may lie lower at another. A table of the fastest reaction's rates takes each method's own fastest at each temperature. But on a layer each reaction's way in from the gas was followed too, and gives the top where it's the harder step. A layer's loss counts from the intact layer, with any co-reactant apart. It's that of one of the better-held molecules, so a weaker one may go sooner, and the last ones later. A method that has no value for it is given r²SCAN+rVV10's in the fates. Those and the uptakes are a freshly dosed layer's, before any co-reactant. A star marks what is bound to the surface, and ·H a molecule or ligand that has taken up a hydrogen.", "rates": {"about": "Rates are by transition-state theory, from each named method's energies on r²SCAN+rVV10's structures, with a value for each temperature. The spread is the range of the methods' logarithms. rev-vdW-DF2 and optB88-vdW are close kin, so their agreement shows little. Gases are ideal, with their translation, rigid rotation, symmetry number and spin. Calculated vibrations are r²SCAN+rVV10's harmonic ones, of the whole molecule and of the surface's light atoms that it engages. A small imaginary one counts as real, and any under 50 cm⁻¹ is raised to that. Estimated vibrations come from a rule of ours, which turns a gas's rigid motions into soft vibrations and is fitted to calculated ones, so their prefactors are only typical ones. On 919 calculated states, most of them outside that fit, it misses the free energy's thermal part by 12% on average (about 13-fold in a rate at 280 °C), and by far more with bulky ligands, so it's shifted to match a like calculated state where there is one. For a bulky precursor that is bonded or reacting on an insulator's layer, that shift instead comes from fits of ours to how tightly its structure is held, made on about 4,000 calculated states. With each face left out in turn, they miss those states' thermal part by 5% on average (about threefold in a rate at 250 °C). They're less sure in the most crowded states, and at a top that is no saddle. On a conductor's layer the same fits are used, and are less sure, since they were made on insulators. They're corrected there by half of their mean miss on the clean face, for that precursor or else for others. Every site is taken to cover 0.2 nm², to match the calculated one, to ignore its neighbours and to trap each molecule that strikes it while it's empty. Desorption follows from that by detailed balance. “At once” marks a constant over kT/h, about 10¹³ s⁻¹, where this theory fails and no spread is given. A reaction's rate is how fast an unreacted site is converted for good, if that were its only reaction. A product can fall back until its by-product leaves, or until a further step uses it up, which is assumed to take a second. Only the time that a site spends unreacted is counted, so a rate can exceed that step's. A reaction with no barrier, whose product lies below the bound molecule, is taken straight from the gas, with no wait as that molecule, so its rate is an upper limit. A layer's group that leaves as a molecule counts as lost only once it's in the gas. An H atom that splits off an arriving molecule on a metal is assumed not to return. The rate includes the wait for a molecule, so it can't exceed the collisions, and methods that all reach that limit may still differ on the barrier. Tunnelling, other conformers and a weakly bound molecule's free gliding are left out, so the spread isn't the whole error. These are single steps on an ideal face, and not rates of growth.", "celsius": [150, 250, 350], "pressures_Pa": {"precursor": 10, "inhibitor": 100, "co-reactant": 100}}, "surfaces": {"W(110)": {"is": "bare W(110)", "work_function_eV": {"r²SCAN+rVV10": 4.99}}, "SiOCH": {"is": "methylated amorphous SiO₂ (a model of SiOCH), with 2.8 Si–CH₃ and 1.4 OH per nm²", "note": "This is one patch of 1.5 nm² of one glass, whose sites differ from each other and from other patches'. It has strained small rings, and hollows about 5 Å deep. Its methyls are all on top, where a real low-k film also has them inside, and often pores.", "slab's_band_edges_from_the_vacuum_eV": {"r²SCAN+rVV10": {"highest_filled": -7.73, "lowest_empty": -1.43}, "HSE06-D3(BJ)": {"highest_filled": -8.57, "lowest_empty": -1.24}}}}, "precursor_on_the_clean_surfaces": {"W(110)": {"cell": "1.13 nm², 64 atoms before the gas, 3×3 k-points and 510 eV", "whole_molecule": {"held_by": "3 bonds between its Hf and the face's W and 3 bonds between its N and the face's W", "shortest_distances_Å": {"its Hf to the face's W": 2.97, "its N to the face's W": 2.3}, "its_most_stretched_bond": "Hf–N, by 7%", "bader_charge_of_the_bound_molecule_e": -0.37, "binding_energy_eV": {"r²SCAN+rVV10": -4.02, "rev-vdW-DF2": -3.41, "optB88-vdW": -3.36, "spread": "0.66 eV (16%)"}, "vibrations": "calculated", "desorption": {"log10_prefactor_per_second_at_250_C": 23.8, "log10_rate_constant_per_second": {"r²SCAN+rVV10": [-23.7, -14.6, -8.5], "rev-vdW-DF2": [-16.6, -8.8, -3.6], "optB88-vdW": [-15.9, -8.3, -3.2], "spread": [7.8, 6.3, 5.3]}}}, "fastest_reaction_by_r²SCAN+rVV10_at_250_C": {"equation": "Hf(NMe₂)₄ → C₈H₂₃HfN₄* + H*, by C–H scission", "sort": "scission of one of its C–H bonds", "lengths_at_its_top_Å": {"C–H, parting": 1.48}, "bader_charge_of_the_gas's_atoms_at_its_end_e": -1.24, "barrier_eV": {"r²SCAN+rVV10": 0.4, "rev-vdW-DF2": 0.37, "optB88-vdW": 0.44, "spread": "0.07 eV (18%)"}, "top_eV": {"r²SCAN+rVV10": -3.62, "rev-vdW-DF2": -3.04, "optB88-vdW": -2.92, "spread": "0.70 eV (19%)"}, "reaction_energy_eV": {"r²SCAN+rVV10": -4.89, "rev-vdW-DF2": -4.13, "optB88-vdW": -3.96, "spread": "0.93 eV (19%)"}, "vibrations": "calculated", "log10_prefactor_per_second_at_250_C": 13.2}, "log10_rate_of_the_fastest_reaction_per_site_per_second": {"r²SCAN+rVV10": [4.1, 4.1, 4.0], "rev-vdW-DF2": [4.1, 4.1, 4.0], "optB88-vdW": [4.1, 4.1, 4.0], "spread": [0.0, 0.0, 0.0]}, "other_reactions": [{"equation": "Hf(NMe₂)₄ → Hf(NMe₂)₃* + NMe₂*", "doubts": ["Some of these results are doubtful; see the notes after them."], "r²SCAN+rVV10": {"reaction_energy_eV": -4.24}, "notes_on_the_results": {"doubts": ["At 250 °C its product mostly falls back.", "One of its bonds parts where no saddle was located, so its saddle is that of another stage."]}}]}, "SiOCH": {"cell": "1.45 nm², 109 atoms before the gas, 1×1 k-points and 540 eV", "whole_molecule": {"held_by": "1 bond between its Hf and the face's O and 1 bond between its N and the face's Si", "shortest_distances_Å": {"its Hf to the face's O": 2.18, "its N to the face's Si": 1.95}, "its_most_stretched_bond": "Hf–N, by 14%", "bader_charge_of_the_bound_molecule_e": 0.03, "binding_energy_eV": {"r²SCAN+rVV10": -1.24, "rev-vdW-DF2": -1.01, "optB88-vdW": -1.37, "HSE06-D3(BJ)": -1.23, "ωB97M-V": -1.37, "spread": "0.36 eV (29%)"}, "vibrations": "calculated", "desorption": {"log10_prefactor_per_second_at_250_C": 22.2, "log10_rate_constant_per_second": {"r²SCAN+rVV10": [9.4, 11.9, "at once"], "rev-vdW-DF2": [12.1, "at once", "at once"], "optB88-vdW": [7.8, 10.5, 12.4], "HSE06-D3(BJ)": [9.4, 11.9, "at once"], "ωB97M-V": [7.8, 10.6, 12.5], "spread": [4.3, null, null]}}}, "fastest_reaction_by_r²SCAN+rVV10_at_250_C": {"equation": "O–H* + Hf(NMe₂)₄ → O–Hf(NMe₂)₃* + HNMe₂", "doubts": ["Some of these results are doubtful; see the notes after them."], "sort": "exchange of its NMe₂ with the face's O–H", "reaction_energy_with_the_by_product_in_the_gas_eV": {"r²SCAN+rVV10": -1.59, "rev-vdW-DF2": -1.5, "optB88-vdW": -1.76, "HSE06-D3(BJ)": -1.75, "ωB97M-V": -1.67, "spread": "0.26 eV (16%)"}, "desorption_barrier_of_the_by_product_eV": {"r²SCAN+rVV10": 0.82, "rev-vdW-DF2": 0.71, "optB88-vdW": 0.85, "HSE06-D3(BJ)": 0.75, "ωB97M-V": 0.87, "spread": "0.16 eV (20%)"}, "vibrations": "calculated", "notes_on_the_results": {"doubts": ["No barrier was found on the path to its product, so its rate is an upper limit."]}}, "log10_rate_of_the_fastest_reaction_per_site_per_second": {"r²SCAN+rVV10": [4.1, 4.1, 4.0], "rev-vdW-DF2": [4.1, 4.1, 4.0], "optB88-vdW": [4.1, 4.1, 4.0], "HSE06-D3(BJ)": [4.1, 4.1, 4.0], "ωB97M-V": [4.1, 4.1, 4.0], "spread": [0.0, 0.0, 0.0]}}}, "inhibitor_on_the_clean_surfaces": {"W(110)": {"cell": "1.13 nm², 64 atoms before the gas, 3×3 k-points and 540 eV", "whole_molecule": {"held_by": "1 bond between its O and the face's W", "shortest_distances_Å": {"its O to the face's W": 2.19}, "bader_charge_of_the_bound_molecule_e": 0.0, "binding_energy_eV": {"r²SCAN+rVV10": -1.14, "rev-vdW-DF2": -0.96, "optB88-vdW": -1.0, "spread": "0.18 eV (16%)"}, "vibrations": "calculated", "desorption": {"log10_prefactor_per_second_at_250_C": 16.3, "log10_rate_constant_per_second": {"r²SCAN+rVV10": [4.0, 6.3, 7.9], "rev-vdW-DF2": [6.1, 8.0, 9.4], "optB88-vdW": [5.6, 7.7, 9.1], "spread": [2.1, 1.7, 1.5]}}}, "fastest_reaction_by_r²SCAN+rVV10_at_250_C": {"equation": "EtOH → OEt* + H*, by O–H scission", "sort": "scission of its O–H bond", "lengths_at_its_top_Å": {"O–H, parting": 1.18}, "bader_charge_of_the_gas's_atoms_at_its_end_e": -1.14, "barrier_eV": {"r²SCAN+rVV10": 0.31, "rev-vdW-DF2": 0.32, "optB88-vdW": 0.37, "spread": "0.06 eV (19%)"}, "top_eV": {"r²SCAN+rVV10": -0.83, "rev-vdW-DF2": -0.65, "optB88-vdW": -0.63, "spread": "0.20 eV (24%)"}, "vibrations": "calculated", "log10_prefactor_per_second_at_250_C": 12.6}, "log10_rate_of_the_fastest_reaction_per_site_per_second": {"r²SCAN+rVV10": [5.6, 5.5, 5.5], "rev-vdW-DF2": [5.6, 5.5, 5.5], "optB88-vdW": [5.6, 5.5, 5.5], "spread": [0.0, 0.0, 0.0]}, "other_reactions": [{"equation": "EtOH → C₂H₅O* + H*, by C–H scission", "doubts": ["Some of these results are doubtful; see the notes after them."], "notes_on_the_results": {"doubts": ["Its reaction energy is that of a lower form of the product, to which no way was calculated."]}}]}, "SiOCH": {"cell": "1.45 nm², 109 atoms before the gas, 1×1 k-points and 540 eV", "whole_molecule": {"held_by": "1 hydrogen bond between its O and the face's H and 1 hydrogen bond between its H and the face's O", "shortest_distances_Å": {"its O to the face's H": 1.7, "its H to the face's O": 2.17}, "bader_charge_of_the_bound_molecule_e": 0.03, "binding_energy_eV": {"r²SCAN+rVV10": -0.77, "rev-vdW-DF2": -0.73, "optB88-vdW": -0.86, "HSE06-D3(BJ)": -0.78, "ωB97M-V": -0.77, "spread": "0.13 eV (17%)"}, "vibrations": "calculated", "desorption": {"log10_prefactor_per_second_at_250_C": 16.5, "log10_rate_constant_per_second": {"r²SCAN+rVV10": [8.6, 10.2, 11.2], "rev-vdW-DF2": [9.2, 10.6, 11.5], "optB88-vdW": [7.6, 9.3, 10.4], "HSE06-D3(BJ)": [8.6, 10.1, 11.1], "ωB97M-V": [8.6, 10.2, 11.2], "spread": [1.6, 1.3, 1.1]}}}, "fastest_reaction_by_r²SCAN+rVV10_at_250_C": {"equation": "OH* + EtOH → OEt* + H₂O", "sort": "condensation of its O–H with the face's O–H group", "lengths_at_its_top_Å": {"O–H, parting": 1.13, "Si–O, parting": 1.86, "H–O, forming": 1.32, "Si–O, forming": 1.79}, "barrier_eV": {"r²SCAN+rVV10": 1.24, "rev-vdW-DF2": 1.22, "optB88-vdW": 1.27, "HSE06-D3(BJ)": 1.33, "ωB97M-V": 1.32, "spread": "0.11 eV (9%)"}, "top_eV": {"r²SCAN+rVV10": 0.47, "rev-vdW-DF2": 0.49, "optB88-vdW": 0.41, "HSE06-D3(BJ)": 0.55, "ωB97M-V": 0.55, "spread": "0.14 eV (30%)"}, "reaction_energy_with_the_by_product_in_the_gas_eV": {"r²SCAN+rVV10": -0.18, "rev-vdW-DF2": -0.18, "optB88-vdW": -0.26, "HSE06-D3(BJ)": -0.2, "ωB97M-V": -0.22, "spread": "0.08 eV (44%)"}, "desorption_barrier_of_the_by_product_eV": {"r²SCAN+rVV10": 0.34, "rev-vdW-DF2": 0.3, "optB88-vdW": 0.35, "HSE06-D3(BJ)": 0.31, "ωB97M-V": 0.31, "spread": "0.05 eV (15%)"}, "vibrations": "calculated and estimated", "log10_prefactor_per_second_at_250_C": 11.6}, "log10_rate_of_the_fastest_reaction_per_site_per_second": {"r²SCAN+rVV10": [-2.8, -4.2, -3.4], "rev-vdW-DF2": [-5.5, -4.4, -3.6], "optB88-vdW": [-3.4, -3.6, -2.9], "HSE06-D3(BJ)": [-3.0, -4.7, -4.0], "ωB97M-V": [-2.8, -4.5, -4.0], "spread": [2.7, 1.1, 1.1]}, "other_reactions": [{"equation": "EtOH → OEt* + H*, by O–H scission, opening one of the face's Si–O bonds", "notes_on_the_results": {"doubts": ["At 250 °C its product mostly falls back."]}}]}}, "inhibitor_layers": {"W(110)": {"form": "a layer of C₂H₅O from EtOH, held by O–W bonds (EtOH → C₂H₅O* + ½ H₂)", "molecules_in_the_cell": 10, "molecules_per_nm2": 6.7, "height_Å": 4.8, "bonds_to_the_face": {"O–W": {"for_each_molecule": 2.0, "mean_Å": 2.15}}, "share_of_the_face_hidden_from_above": 0.98, "widest_opening_from_above_Å": 0.6, "widest_opening_with_one_missing_Å": 1.3, "energy_of_adding_the_first_eV": {"r²SCAN+rVV10": -1.84, "rev-vdW-DF2": -1.68, "optB88-vdW": -1.75, "spread": "0.16 eV (9%)"}, "loss_by_heat": {"equation": "C₂H₅O* → C₂H₅* + O*", "doubts": ["Some of these results are doubtful; see the notes after them."], "top_eV": {"r²SCAN+rVV10": 0.79, "rev-vdW-DF2": 0.81, "optB88-vdW": 0.82, "spread": "0.03 eV (4%)"}, "reaction_energy_eV": {"r²SCAN+rVV10": -1.39, "rev-vdW-DF2": -1.13, "optB88-vdW": -1.13, "spread": "0.26 eV (19%)"}, "vibrations": "calculated and estimated", "log10_rate_of_crossing_its_top_per_molecule_per_second": {"r²SCAN+rVV10": [4.7, 6.3, 7.5], "rev-vdW-DF2": [4.4, 6.1, 7.3], "optB88-vdW": [4.2, 6.0, 7.2], "spread": [0.5, 0.3, 0.3]}, "notes_on_the_results": {"doubts": ["In C₂H₅O* → C₂H₅* + O* nothing was followed to the gas. Its products lie where the path ended, which may be far above their lowest places. So the molecule may decompose nearly as fast as it crosses that top.", "A path with a saddle 0.19 eV lower was passed over, for its poorer product or its other stages.", "The layer is crowded, in that its weakest molecule gains 1.1 eV less than a lone one in r²SCAN+rVV10. Any one molecule's loss can relieve that, so a fast loss may only thin the layer."]}}, "loss_by_H₂O": {"equation": "C₂H₅O* + H₂O → EtOH + OH*", "doubts": ["Some of these results are doubtful; see the notes after them."], "top_eV": {"r²SCAN+rVV10": -0.53, "rev-vdW-DF2": -0.34, "optB88-vdW": -0.36, "spread": "0.19 eV (36%)"}, "reaction_energy_with_the_by_product_in_the_gas_eV": {"r²SCAN+rVV10": -0.55, "rev-vdW-DF2": -0.47, "optB88-vdW": -0.39, "spread": "0.16 eV (29%)"}, "vibrations": "calculated", "log10_rate_per_molecule_per_second": {"r²SCAN+rVV10": [5.8, 5.6, 5.3], "rev-vdW-DF2": [5.2, 4.6, 4.0], "optB88-vdW": [5.4, 4.7, 4.2], "spread": [0.6, 1.0, 1.3]}, "notes_on_the_results": {"doubts": ["This is of H₂O's binding. The face has rearranged under the bound molecule, in that 1 of its W–O bonds parted. The binding includes that, and no barrier to it was searched for.", "The layer is crowded, in that its weakest molecule gains 1.1 eV less than a lone one in r²SCAN+rVV10. Any one molecule's loss can relieve that, so a fast loss may only thin the layer."]}}}, "SiOCH": {"doubts": ["Some of these results are doubtful; see the notes after them."], "height_Å": 2.4, "bonds_to_the_face": {"O–Si": {"for_each_molecule": 1.0, "mean_Å": 1.63}}, "hydrogen_bonds": {"the face's O–H to its O": {"for_each_molecule": 0.4, "mean_Å": 1.77}}, "share_of_the_face_hidden_from_above": 0.6, "widest_opening_from_above_Å": 4.0, "widest_opening_with_one_missing_Å": 4.1, "face's_protons_left_in_the_cell": {"O–H": 7}, "energy_of_adding_the_first_eV": {"r²SCAN+rVV10": -1.29, "rev-vdW-DF2": -1.25, "optB88-vdW": -1.39, "HSE06-D3(BJ)": -1.29, "ωB97M-V": -1.29, "spread": "0.14 eV (11%)"}, "notes_on_the_results": {"doubts": ["By r²SCAN+rVV10 this form wouldn't be taken up in 100 s at 100 Pa and then stay for a second, between 100 and 300 °C, so the layer may not form.", "Its first molecule's energy is -1.29 eV in r²SCAN+rVV10, where the separate calculation of its reactions on the clean face gave -0.85, at another site or in another pose or cell."]}}}, "precursor_on_a_full_layer": {"W(110)": {"note": "These take the layer as given, though r²SCAN+rVV10 doesn't show it to stay at 150 or 250 or 350 °C.", "cell": "1.48 nm², with 164 atoms in the slab and its layer, 2×2 k-points and a cutoff of 540 eV", "whole_molecule": {"held_by": "no bond or hydrogen bond, going by distances", "shortest_distances_Å": {"its Hf to an inhibitor's H": 3.27}, "height_of_its_Hf_above_the_undisturbed_layer's_highest_heavy_atom_Å": 3.2, "bader_charge_of_the_bound_molecule_e": 0.02, "binding_energy_eV": {"r²SCAN+rVV10": -0.73, "rev-vdW-DF2": -0.61, "optB88-vdW": -0.92, "spread": "0.31 eV (42%)"}, "vibrations": "estimated", "desorption": {"log10_rate_constant_per_second": {"r²SCAN+rVV10": [11.7, "at once", "at once"], "rev-vdW-DF2": ["at once", "at once", "at once"], "optB88-vdW": [9.4, 11.3, 12.5]}}}, "fastest_reaction_by_r²SCAN+rVV10_at_250_C": {"equation": "Hf(NMe₂)₄ → C₈H₂₃HfN₄* + H*, by C–H scission", "doubts": ["Some of these results are doubtful; see the notes after them."], "sort": "scission of one of its C–H bonds", "lengths_at_its_top_Å": {"C–H, parting": 1.79}, "barrier_eV": {"r²SCAN+rVV10": 2.17, "rev-vdW-DF2": 2.37, "optB88-vdW": 2.38, "spread": "0.21 eV (10%)"}, "top_eV": {"r²SCAN+rVV10": 1.44, "rev-vdW-DF2": 1.76, "optB88-vdW": 1.46, "spread": "0.32 eV (22%)"}, "reaction_energy_eV": {"r²SCAN+rVV10": 0.33, "rev-vdW-DF2": 0.55, "optB88-vdW": 0.28, "spread": "0.27 eV (82%)"}, "vibrations": "estimated", "log10_prefactor_per_second_at_250_C": 10.1, "notes_on_the_results": {"doubts": ["Its saddle wasn't followed down to the reactants and the products.", "Its product has a HfC₈H₂₃N₄ with no bond to the face or the layer. Whether that would stay wasn't calculated.", "The search moved inhibitors by up to 1.5 Å across the face, and the energies include that. No barrier to those moves was calculated, so the layer may block more than this shows."]}}, "log10_rate_of_the_fastest_reaction_per_site_per_second": {"r²SCAN+rVV10": [-20.9, -17.9, -15.9], "rev-vdW-DF2": [-24.8, -21.0, -18.5], "optB88-vdW": [-21.2, -18.1, -16.0], "spread": [3.9, 3.1, 2.6]}, "other_reactions": [{"equation": "Hf(NMe₂)₄ → Hf(NMe₂)₃* + NMe₂*", "doubts": ["Its way in between the inhibitors wasn't followed all the way from the gas, and may have a higher point.", "Some of these results are doubtful; see the notes after them."], "r²SCAN+rVV10": {"reaction_energy_eV": 2.04}, "notes_on_the_results": {"doubts": ["Its product has a HfC₆H₁₈N₃ with no bond to the face or the layer. Whether that would stay wasn't calculated.", "The search moved inhibitors by up to 2.9 Å across the face, and the energies include that. No barrier to those moves was calculated, so the layer may block more than this shows."]}}, {"equation": "[C₂H₅O]* + Hf(NMe₂)₄ → NMe₂* + [C₂H₅O]Hf(NMe₂)₃, where the inhibitor's group is in square brackets", "doubts": ["Some of these results are doubtful; see the notes after them."], "r²SCAN+rVV10": {"reaction_energy_with_the_by_product_in_the_gas_eV": -0.06}, "notes_on_the_results": {"doubts": ["Its saddle wasn't followed down to the reactants and the products.", "The surface without what leaves was built afresh from the undisturbed layer, which gave a lower form than the search's own. No path to that form was searched."]}}]}, "SiOCH": "It wasn't calculated, since this layer isn't shown to stay at any of these temperatures, by any of the methods."}, "precursor_on_a_layer_with_one_molecule_missing": {"W(110)": {"note": "These take the layer as given, though r²SCAN+rVV10 doesn't show it to stay at 150 or 250 or 350 °C.", "cell": "1.48 nm², with 156 atoms in the slab and its layer, 2×2 k-points and a cutoff of 540 eV", "whole_molecule": {"held_by": "no bond or hydrogen bond, going by distances", "shortest_distances_Å": {"its N to an inhibitor's H": 2.54}, "height_of_its_Hf_above_the_undisturbed_layer's_highest_heavy_atom_Å": 3.5, "bader_charge_of_the_bound_molecule_e": 0.02, "binding_energy_eV": {"r²SCAN+rVV10": -0.71, "rev-vdW-DF2": -0.57, "optB88-vdW": -0.84, "spread": "0.27 eV (38%)"}, "vibrations": "estimated", "desorption": {"log10_rate_constant_per_second": {"r²SCAN+rVV10": [11.9, "at once", "at once"], "rev-vdW-DF2": ["at once", "at once", "at once"], "optB88-vdW": [10.4, 12.1, "at once"]}}}, "fastest_reaction_by_r²SCAN+rVV10_at_250_C": {"equation": "Hf(NMe₂)₄ → C₈H₂₃HfN₄* + H*, by C–H scission", "doubts": ["Some of these results are doubtful; see the notes after them."], "sort": "scission of one of its C–H bonds", "lengths_at_its_top_Å": {"C–H, parting": 1.89}, "barrier_eV": {"r²SCAN+rVV10": 1.36, "rev-vdW-DF2": 1.46, "optB88-vdW": 1.44, "spread": "0.10 eV (7%)"}, "reaction_energy_eV": {"r²SCAN+rVV10": 0.48, "rev-vdW-DF2": 0.84, "optB88-vdW": 0.58, "spread": "0.36 eV (75%)"}, "vibrations": "estimated", "log10_prefactor_per_second_at_250_C": 10.7, "notes_on_the_results": {"doubts": ["By r²SCAN+rVV10 at 250 °C its H could return within a second, so its rate holds only if that H is carried off.", "The search met a form of the layer that lies 0.21 eV below the one that it was given, and its energies count from that."]}}, "log10_rate_of_the_fastest_reaction_per_site_per_second": {"r²SCAN+rVV10": [-11.0, -9.8, -8.9], "rev-vdW-DF2": [-14.0, -12.3, -11.1], "optB88-vdW": [-10.7, -9.4, -8.6], "spread": [3.3, 2.9, 2.5]}, "notes_on_the_results": {"doubts": ["The search met a form of the layer that lies 0.21 eV below the one that it was given, and its energies count from that."]}}, "SiOCH": "It wasn't calculated, since this layer isn't shown to stay at any of these temperatures, by any of the methods."}, "comparison": {"about": "These are calculated steps on ideal slabs, and no forecast of whether or where a film grows, even where the methods agree. A rule that we built on such steps called 22 of 50 published cases of selective deposition rightly (44%), where always saying “no selectivity” gets 25. What follows comes from the same states as the rates above. The precursor's uptake is how often an empty site gains it for at least a second. Where the bound molecule stays that long, every collision is assumed to count, less any that a calculated saddle before that state turns back. Otherwise it's the collisions times the chance of its likeliest reaction that leaves its central atom there. It has a range where a product can fall back or carry that atom off, or where the whole molecule, if it ignored its neighbours, would fill most sites but leaves within a second, as the further step that uses that state up takes a second or no time. Where r²SCAN+rVV10 has a by-product leave within that second, its calculated exit is the further step, and gives no range. By our own criterion the inhibitor stays where a lone molecule takes the layer's form within 100 s at 100 Pa, and then can't return to the gas within a second. A form that loses an H to a metal, or an acidic one to a bare metallic nitride's N or a metal's adsorbed O (whose hop to the metal is assumed), stays instead unless it's over 0.2 eV uphill in free energy, with that H adsorbed or gone as H₂ at 0.1 Pa, and always where we lack the H's energy. The layer is then taken to be complete, unless heat removes one of its molecules, or takes one over the top of a scission on a metal (other than a β hydrogen's), within a second, which may only thin it, and the precursor then has no rate. Nor has it where a form that wouldn't last crosses such a top, or loses one of two fragments other than H, sooner than it returns to the gas. Otherwise, where no form stays the surface is taken to be clean, though a few molecules may still break there, and where only another form does, whose layer wasn't calculated, the precursor has no rate. A layer is full by our own cut-off on what a further molecule gains, and a missing molecule's site is as it was before the inhibitor came. Further bonds, cross-links and reactions of a molecule's leftover ligands are left out, and only a few sorts of loss were searched. A form that has given off a by-product is assumed not to return, though on a hydroxylated oxide it might, by taking a neighbouring OH's proton.", "the_inhibitor's_fate": {"W(110)": {"r²SCAN+rVV10": ["thins or decomposes", "thins or decomposes", "thins or decomposes"], "rev-vdW-DF2": ["thins or decomposes", "thins or decomposes", "thins or decomposes"], "optB88-vdW": ["thins or decomposes", "thins or decomposes", "thins or decomposes"]}, "SiOCH": {"r²SCAN+rVV10": ["has no known fate (its layer's energies and a lone molecule's disagree)", "has no known fate (its layer's energies and a lone molecule's disagree)", "doesn't stay"], "rev-vdW-DF2": ["doesn't stay by the paths that were found", "has no known fate (its layer's energies and a lone molecule's disagree)", "doesn't stay"], "optB88-vdW": ["has no known fate (its layer's energies and a lone molecule's disagree)", "has no known fate (its layer's energies and a lone molecule's disagree)", "doesn't stay"], "HSE06-D3(BJ)": ["has no known fate (its layer's energies and a lone molecule's disagree)", "has no known fate (its layer's energies and a lone molecule's disagree)", "doesn't stay"], "ωB97M-V": ["has no known fate (its layer's energies and a lone molecule's disagree)", "has no known fate (its layer's energies and a lone molecule's disagree)", "doesn't stay"]}}, "log10_of_the_precursor's_uptake_on_W(110)_over_that_on_SiOCH": {"without the inhibitor": {"r²SCAN+rVV10": [0.0, 0.0, 0.0], "rev-vdW-DF2": [0.0, 0.0, 0.0], "optB88-vdW": [0.0, 0.0, 0.0], "spread": [0.0, 0.0, 0.0]}}, "at_250_C": {"the inhibitor": "By r²SCAN+rVV10, on W(110) the inhibitor thins or decomposes, and on SiOCH it has no known fate (its layer's energies and a lone molecule's disagree). On W(110) heat breaks up a better-held molecule of the layer in very roughly 10^-6 s (C₂H₅O* → C₂H₅* + O*, -1.4 eV), though its fragments may rejoin. What that leaves can differ from the calculated gap. On W(110) H₂O removes a better-held molecule of the layer in about 10^-6 s (C₂H₅O* + H₂O → EtOH + OH*, -0.5 eV), which may only thin it, as it's crowded. What that leaves can differ from the calculated gap. On SiOCH the inhibitor would react in about 10^4.2 s, so a longer dose or a slightly lower barrier would leave some of it. ", "without the inhibitor": "By r²SCAN+rVV10, on W(110) the precursor binds by 4.0 eV and stays, and is assumed to be taken up at every collision, which is an upper limit, as any barrier on its way in is left out. On SiOCH the precursor is taken up by reacting (O–H* + Hf(NMe₂)₄ → O–Hf(NMe₂)₃* + HNMe₂), at about 10^4 s⁻¹. On SiOCH DFT didn't search for a barrier on the way to that path's start, so the rate may be too high. Its calculated uptake is within tenfold on the two by all 3 methods. It's over 1 s⁻¹ on both by all 3 methods."}}, "run_times": {"about": "Measured hours of all the calculations that this pair draws on, most of which other records share. A card is a GPU.", "programs": ["dft", "dft", "PET-MAD-S 1.6.0", "simple-dftd3 1.7"], "r²SCAN+rVV10": {"core_hours": 1720.24}, "rev-vdW-DF2": {"core_hours": 186.16}, "optB88-vdW": {"core_hours": 182.01}, "HSE06-D3(BJ)": {"core_hours": 0.18, "card_hours": 0.09}, "ωB97M-V": {"core_hours": 0.48, "card_hours": 0.17}, "searches, and other runs": {"core_hours": 683.65, "card_hours": 0.25}}}